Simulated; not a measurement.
{"formula": "AgNiF3", "space_group": "R-3c", "property": "lattice thermal conductivity", "of": {"temperature_K": 300}, "method": {"name": "the phonons' Boltzmann equation by relaxation times, with three-phonon and isotope scattering but none by spins, and wave-like tunnelling between branches, on forces from r²SCAN+U", "program": "The DFT code and phono3py 4.13, with our own scripts for the force constants", "known_error": "In our tests near 300 K, some in PBEsol, crystals that were too anharmonic for this method or had imaginary modes came out at 0.3 to 4 times the measured value."}, "notes": ["The crystal is taken as perfectly ordered, and any mixing of its elements on one kind of site, as in a solid solution, would usually lower the conductivity, and greatly if their masses differ widely.", "The forces are those of the antiferromagnetic state that was calculated, at 0 K. Heat that the spins carry is left out, and so is their scattering of phonons. That scattering would lower the lattice's part, above all where the spins are disordered. In our test at 300 K, MnF₂, MnO and MnTe, and NiO and Fe₂O₃ with a U, came out at 0.7 to 1.4 times their measured conductivities, but Cr₂O₃ at 3.4 times.", "Wavevectors q are in the reciprocal axes of the conventional cell.", "The remaining notes are on the crystal's structure and ground state.", "In our tests on five chlorides and bromides, the gap in r²SCAN with a U was up to 1.5 eV too narrow. We have tested no fluoride, whose gap may be several eV too narrow.", "r²SCAN+U can choose the wrong magnetic order, or give one to a crystal that really has none."], "caution": "Some of these results are doubtful; see the notes after them.", "values": {"conductivity_W_per_m_K": null}, "structure": {"cell": {"a": 5.597, "c": 13.457}, "sites": [["Ag", "6a", 0, 0, 0.25], ["Ni", "6b", 0, 0, 0], ["F", "18e", 0.4283, 0, 0.25]], "relaxed_in": "r²SCAN+U (U = 2.4 eV on Ni)", "starting_structure": "a calculated one from the Alexandria database"}, "ground_state": {"method": "r²SCAN+U", "program": "dft", "energy_above_hull_meV_per_atom": 0, "magnetic_order": "antiferromagnetic"}, "notes_on_the_results": {"notes": ["The conductivity isn't settled, since the fitted force constants give imaginary phonons, among them a long sound wave of 8i cm⁻¹ at q = (0, 0, 1/5) (in the Brillouin zone of R-3c), moving the atoms mostly perpendicular to c, with 41% of its kinetic energy on F, 38% on Ag and 20% on Ni, which may be the fit's error or a real instability.", "With the imaginary modes simply left out, phono3py gives 1.5 W/(m K) at 300 K, as a mean over directions, with principal values from 1.4 to 1.6. That is by relaxation times and tunnelling, and without four-phonon scattering. It may be far off, and counts as no value. In our test in DFT, five real crystals with modes of up to 110i cm⁻¹ came out at 0.3 to 1.9 times their measured conductivities.", "A separate calculation of its harmonic spectrum, by frozen waves, found no imaginary mode at its own wavevectors."]}, "run_times": {"this_property": ["Drawing of randomly displaced supercells: 2 s on 4 vCPUs (AMD EPYC).", "r²SCAN+U single point, 84 runs (spin-polarised): from 12 s (40 atoms, 12 k-points) to 39 s (50 atoms, 16 k-points) on 16 vCPUs (AMD EPYC), summing to 28 min.", "r²SCAN+U single point, 16 runs (30 atoms, spin-polarised): from 21 s (9 k-points) to 51 s (12 k-points) on 4 vCPUs (AMD EPYC), summing to 8.6 min.", "PBEsol+U single point, 2 runs (10 atoms, spin-polarised): 8 s (4×4×4 k-mesh) and 13 s (7×7×7 k-mesh) on 4 vCPUs (AMD EPYC).", "PBEsol+U relaxation (10 atoms, 4×4×4 k-mesh, spin-polarised, 6 steps): 11 s on 4 vCPUs (AMD EPYC).", "PBEsol+U single point with band energies (10 atoms, 7×7×7 k-mesh, bands at 89 k-points, spin-polarised): 10 s on 16 vCPUs (AMD EPYC).", "PBEsol+U single point with band energies (10 atoms, 7×7×7 k-mesh, bands at 31 k-points, spin-polarised): 15 s on 4 vCPUs (AMD EPYC).", "PBEsol+U DFPT permittivity and Born charges with their ground state (10 atoms, 5×5×5 k-mesh, further k-points of its own for the field's response, spin-polarised): 23 s on 16 vCPUs (AMD EPYC).", "phono3py, harmonic phonons, after a fit of force constants to given forces (10 atoms, 1,215 q-points): 16 s on 16 vCPUs (AMD EPYC).", "phono3py, phonon Boltzmann transport by relaxation times with three-phonon scattering, after a fit of force constants to given forces (10 atoms, 1,215 q-points): 2.1 min on 16 vCPUs (AMD EPYC).", "Together these used 8.9 vCPU-hours."]}}